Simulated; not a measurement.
{"formula": "LiBa3Re2O9", "space_group": "P-3m1", "property": "electric field gradients and quadrupole couplings", "method": {"name": "r²SCAN", "program": "dft", "known_error": "In our tests on 74 crystals, none a known magnet or with a U, 83 quadrupole couplings lay typically 10% from the measured ones, but small ones can be far off, and in four salts with nearly degenerate d orbitals Fe's Mössbauer splittings were mostly 1.6 to 3 times too large."}, "notes": ["The gradients are for atoms at rest. Vzz is the tensor's principal value of largest size. A coupling is the size of eQVzz/h, for the isotope's tabulated quadrupole moment Q (Stone, IAEA, INDC(NDS)-0833, 2021). A site's number counts its element's sites in the structure's order. The gradients are calculated with harder PAW data than usual, which can change the gradients at elements other than Re by about a tenth.", "Spin–orbit coupling is left out, which can move the gradients at and beside Re. In our tests it moved some heavy elements' by next to nothing, and Bi's in Bi₂Se₃ by over half.", "The remaining notes are on the crystal's structure and ground state.", "Without a U, r²SCAN can turn an insulating oxide or halide with moments into a metal.", "The magnetic orders were compared without spin–orbit coupling, which is strong on Re, and can change which is lowest.", "r²SCAN can give a metal moments that are too large, or that the real one lacks, and can choose the wrong order."], "caution": "Some of these results are doubtful; see the notes after them.", "values": {"sites": {"Li": {"Vzz_1e21_V_per_m2": -0.04}, "Ba1": {"Vzz_1e21_V_per_m2": -3.59, "asymmetry": 0.29, "isotope": "137Ba", "quadrupole_coupling_size_MHz": 20.5, "highest_NQR_line_MHz": 10.4}, "Ba2": {"Vzz_1e21_V_per_m2": 2.16, "asymmetry": 0.06, "isotope": "137Ba", "quadrupole_coupling_size_MHz": 12.3, "highest_NQR_line_MHz": 6.16}, "Re": {"Vzz_1e21_V_per_m2": -2.39, "asymmetry": 0.24, "Vzz_axis": "at 14° to its shortest bond (to O)", "isotope": "187Re", "quadrupole_coupling_size_MHz": 112, "highest_NQR_line_MHz": 33.3}, "O1": {"Vzz_1e21_V_per_m2": 4.91, "asymmetry": 0.2, "isotope": "17O", "quadrupole_coupling_size_MHz": 3.04, "highest_NQR_line_MHz": 0.905}, "O2": {"Vzz_1e21_V_per_m2": 3.3, "asymmetry": 0.12, "isotope": "17O", "quadrupole_coupling_size_MHz": 2.04, "highest_NQR_line_MHz": 0.61}}}, "structure": {"cell": {"a": 5.712, "c": 7.049}, "sites": [["Li", "1a", 0, 0, 0], ["Ba", "1b", 0, 0, 0.5], ["Ba", "2d", "1/3", "2/3", 0.1524], ["Re", "2d", "1/3", "2/3", 0.665], ["O", "3f", 0.5, 0, 0.5], ["O", "6i", 0.1765, 0.8235, 0.8152]], "relaxed_in": "r²SCAN", "starting_structure": "a calculated one from the Alexandria database"}, "ground_state": {"method": "r²SCAN", "program": "dft", "energy_above_hull_meV_per_atom": 14, "magnetic_order": "antiferromagnetic"}, "notes_on_the_results": {"notes": ["By Löwdin's projections, Re's d orbitals hold 4.81 electrons, and dxy + dx²−y² − (dxz + dyz)/2 − dz² is 0.00, with z along the axis of Vzz. These counts move charge from anions to cations, so they compare only between sites with like neighbours, and to about 0.03 electron. A positive imbalance makes Vzz more positive, but uneven p orbitals, which aren't counted, often outweigh it.", "At Li, Ba1, Ba2, O1 and O2, a coarser mesh of k-points may change the gradient by up to a quarter, or by 0.04 × 10²¹ V/m² where it is small.", "At Li the asymmetry comes out as 0.04, and 7Li's coupling and highest NQR line as 0.035 and 0.017 MHz. Only Vzz is given as a value, and it shows only that the gradient is near zero, since in a metal so small a one may be mostly the k-mesh's noise.", "The gradients are those of the magnetic state, whose order, uneven filling of the orbitals or slight distortion can give a site a gradient or an asymmetry that the structure's symmetry forbids. Where it makes a site's atoms differ, the largest is given. Vzz runs from +4.12 to +4.91 at O1 and from +3.10 to +3.30 at O2. An NQR line leaves out the hyperfine field of that order, which would split it.", "The remaining notes are on the crystal's structure and ground state.", "In its magnetic order, a distortion strains the crystal by up to 0.3%, which is averaged out in the structure that is given.", "Spin–orbit coupling takes the ground state's density of states at the Fermi level from 0.13 to 0.21 per eV per atom."]}, "run_times": {"this_property": ["r²SCAN single point with electric field gradients, 2 runs (30 atoms, spin-polarised, 800 eV cutoff): 1.8 min (135 k-points) and 2.5 min (270 k-points) on 16 vCPUs (AMD EPYC).", "r²SCAN single point (30 atoms, 288 k-points, spin-polarised): 1.9 min on 16 vCPUs (Intel Xeon).", "Together these used 99 vCPU-minutes."]}}